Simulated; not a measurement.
{"material": "amorphous Ta₀.₆Ti₀.₄O₂.₃ on GaAs", "family": "amorphous insulators on silicon, germanium and other cubic channels", "design": {"channel": "GaAs", "host": "Ta", "guest": "Ti", "share": 0.4, "nitrogen": 0}, "what": "one periodic stack of amorphous Ta₀.₆Ti₀.₄O₂.₃ and GaAs(001), with two interfaces", "formula": "Ga48Ta24Ti16As40O104", "method": "A stack is periodic, with two abrupt interfaces on GaAs(001), and has no native oxide, interlayer, hydrogen or fixed charge. Both of the channel's faces end in Ga. The insulator has just enough extra anions to take the electrons of the faces' cut bonds. The insulator was melted and quenched between the faces by the learned potential PET-MAD, with every mass set to 25 u, under restraints that keep the channel whole, its back bonds free of anions, the anions apart and the film unpolarised. Then r²SCAN relaxed it for up to about eight steps at one k-point, with the channel's inner planes held, and lined up the two sides by the potentials at their atoms. The insulator's edges are medians over 6 cells of the glass alone, which PET-MAD quenched and r²SCAN relaxed. They are from PBE0 with 1/ε∞ of exact exchange, in one snapshot of PET-MAD's zero-point and 300 K vibrations. The channel's edges are HSE06's at r²SCAN's lattice, with the valence edge raised as spin–orbit coupling raises r²SCAN's. The code is our DFT code, but for the channel's lattice and spin–orbit shift and the glass's ε∞, which are VASP's.", "check_against_measurements": {"summary": "This method failed its check, against internal photoemission from one group on 12 channels and photoemission from seven groups on silicon. Between channels, a change in the insulator's conduction edge over the channel's valence edge was 0.68 eV off (root mean square), where 0.5 was allowed and predicting no change gives 0.70. A change of insulator was 0.69 eV off for electrons, against 0.64, and 0.87 for holes, against 0.92. Without silica, both were about twice as far off as predicting no change. Against internal photoemission, the conduction edges of insulators other than silica lay 0.5 eV too low on silicon, on average, and 0.5 eV too high on germanium. Barriers for holes were 0.7 eV too high on average, and Al₂O₃'s and HfO₂'s on silicon 0.9 to 2.3 eV too high. Nine of the alloy channels weren't compared, SiGe among them. The channel's gap, which the barrier for electrons subtracts, is unchecked, as are the density, the permittivity and the bonds.", "properties": {}}, "caveats": ["The potential feels no long-range field, and it sets where the ions near the interface end up, and so the interface's dipole. Melting eight pairs again in r²SCAN moved their mean barriers by up to 0.7 eV, and the standard errors leave that out.", "A stack has a gap if r²SCAN gives it over 0.3 eV at its one k-point. The others are averaged in, and the mean is unsound if they are the majority.", "By our own rule, a cell is partly crystallised if its cations' strongest Bragg peak is over half a perfect crystal's. Glassy ones have 0.15 to 0.4 of it, and some lie between.", "The hybrid's gaps of these glasses can miss those of real films by about 2 eV either way. Silica's is 9.9 eV against a measured 8.9 (Afanas'ev and Stesmans, 2000)."], "this_stack": {"electron_barrier_ev": 1.061, "hole_barrier_ev": 3.009, "r2scan_gap_at_one_k_point_ev": 1.211}, "mean_of_all_stacks": {"electron_barrier_ev": 0.857, "hole_barrier_ev": 3.214, "percent_with_a_gap": 100.0}, "partly_crystallised": false, "strongest_bragg_peak_of_the_cations": 0.22, "mean_atom_of_the_channel_faces": {"bonds_to_insulator_anions": 2.062, "bonds_to_insulator_cations": 0.062, "bonds_along_the_face": 0.0, "share_with_under_four_bonds": 0.0}, "largest_force_left_ev_angstrom": 0.056, "quench_ps": 13.8, "structure_from_learned_potential": {"lattice_angstrom": [[11.336, 0.0, 0.0], [0.0, 11.336, 0.0], [0.0, 0.0, 33.197]], "sites_fractional": [["Ga", 0.9885, 0.987, 0.4254], ["Ga", 0.2831, 0.2589, 0.4257], ["Ga", 0.975, 0.5141, 0.429], ["Ga", 0.2773, 0.7898, 0.4277], ["Ga", 0.4829, 0.0078, 0.4234], ["Ga", 0.7766, 0.2807, 0.4391], ["Ga", 0.4838, 0.4717, 0.4259], ["Ga", 0.7832, 0.7619, 0.4256], ["As", 0.1248, 0.3812, 0.3924], ["As", 0.3795, 0.1328, 0.3765], ["As", 0.13, 0.8797, 0.3813], ["As", 0.374, 0.6274, 0.3893], ["As", 0.6332, 0.3715, 0.3842], ["As", 0.8756, 0.136, 0.3883], ["As", 0.629, 0.8784, 0.3897], ["As", 0.875, 0.6281, 0.3778], ["Ga", 0.0056, 0.2526, 0.3444], ["Ga", 0.251, 0.003, 0.3391], ["Ga", 0.0059, 0.7536, 0.3397], ["Ga", 0.2454, 0.5033, 0.3447], ["Ga", 0.5093, 0.2569, 0.3391], ["Ga", 0.7517, 0.0049, 0.344], ["Ga", 0.5043, 0.7504, 0.3443], ["Ga", 0.7471, 0.4987, 0.3401], ["As", 0.125, 0.125, 0.2988], ["As", 0.375, 0.375, 0.2988], ["As", 0.125, 0.625, 0.2988], ["As", 0.375, 0.875, 0.2988], ["As", 0.625, 0.125, 0.2988], ["As", 0.875, 0.375, 0.2988], ["As", 0.625, 0.625, 0.2988], ["As", 0.875, 0.875, 0.2988], ["Ga", 0.0, 0.0, 0.2561], ["Ga", 0.25, 0.25, 0.2561], ["Ga", 0.0, 0.5, 0.2561], ["Ga", 0.25, 0.75, 0.2561], ["Ga", 0.5, 0.0, 0.2561], ["Ga", 0.75, 0.25, 0.2561], ["Ga", 0.5, 0.5, 0.2561], ["Ga", 0.75, 0.75, 0.2561], ["As", 0.125, 0.375, 0.2134], ["As", 0.375, 0.125, 0.2134], ["As", 0.125, 0.875, 0.2134], ["As", 0.375, 0.625, 0.2134], ["As", 0.625, 0.375, 0.2134], ["As", 0.875, 0.125, 0.2134], ["As", 0.625, 0.875, 0.2134], ["As", 0.875, 0.625, 0.2134], ["Ga", 0.0, 0.25, 0.1707], ["Ga", 0.25, 0.0, 0.1707], ["Ga", 0.0, 0.75, 0.1707], ["Ga", 0.25, 0.5, 0.1707], ["Ga", 0.5, 0.25, 0.1707], ["Ga", 0.75, 0.0, 0.1707], ["Ga", 0.5, 0.75, 0.1707], ["Ga", 0.75, 0.5, 0.1707], ["As", 0.125, 0.125, 0.1281], ["As", 0.375, 0.375, 0.1281], ["As", 0.125, 0.625, 0.1281], ["As", 0.375, 0.875, 0.1281], ["As", 0.625, 0.125, 0.1281], ["As", 0.875, 0.375, 0.1281], ["As", 0.625, 0.625, 0.1281], ["As", 0.875, 0.875, 0.1281], ["Ga", 0.9978, 0.0043, 0.0856], ["Ga", 0.249, 0.2458, 0.0844], ["Ga", 0.0046, 0.4995, 0.0853], ["Ga", 0.248, 0.7503, 0.0851], ["Ga", 0.5015, 0.9968, 0.0841], ["Ga", 0.7476, 0.2536, 0.0861], ["Ga", 0.501, 0.5011, 0.0858], ["Ga", 0.7493, 0.7517, 0.0844], ["As", 0.1255, 0.3741, 0.0415], ["As", 0.3766, 0.1227, 0.0426], ["As", 0.1222, 0.8814, 0.0428], ["As", 0.3759, 0.6253, 0.0443], ["As", 0.6223, 0.3748, 0.0435], ["As", 0.8717, 0.1304, 0.043], ["As", 0.6243, 0.8698, 0.039], ["As", 0.8838, 0.6314, 0.043], ["Ga", 0.9753, 0.2739, 0.0011], ["Ga", 0.2704, 0.9786, 0.0014], ["Ga", 0.9909, 0.7723, 0.9996], ["Ga", 0.2895, 0.4678, 0.0045], ["Ga", 0.4947, 0.2521, 0.998], ["Ga", 0.7228, 0.0309, 0.0029], ["Ga", 0.4825, 0.752, 0.9971], ["Ga", 0.763, 0.4925, 0.0074], ["Ta", 0.8221, 0.6727, 0.8495], ["O", 0.1575, 0.3759, 0.7447], ["O", 0.0008, 0.2553, 0.694], ["O", 0.3818, 0.2979, 0.8565], ["O", 0.8457, 0.4316, 0.4547], ["O", 0.6736, 0.1673, 0.7976], ["O", 0.5833, 0.231, 0.6132], ["O", 0.7335, 0.8505, 0.6612], ["O", 0.9906, 0.5074, 0.9323], ["O", 0.4121, 0.3384, 0.4519], ["O", 0.2884, 0.0336, 0.8296], ["Ta", 0.8623, 0.9233, 0.9188], ["Ta", 0.8338, 0.4413, 0.9223], ["O", 0.1277, 0.594, 0.7631], ["O", 0.6644, 0.3048, 0.7319], ["O", 0.4999, 0.5257, 0.5953], ["O", 0.9818, 0.6499, 0.6131], ["O", 0.0885, 0.7365, 0.9563], ["Ti", 0.2048, 0.0761, 0.5845], ["O", 0.7309, 0.6194, 0.6269], ["Ti", 0.4432, 0.4743, 0.8239], ["O", 0.5346, 0.4201, 0.6664], ["O", 0.733, 0.7208, 0.8042], ["O", 0.1934, 0.781, 0.7033], ["O", 0.5192, 0.6637, 0.9523], ["O", 0.6531, 0.3405, 0.4765], ["O", 0.8677, 0.48, 0.7253], ["Ti", 0.5665, 0.2653, 0.7757], ["O", 0.2404, 0.1437, 0.4607], ["O", 0.3595, 0.9255, 0.4478], ["Ta", 0.7962, 0.0128, 0.6565], ["O", 0.9302, 0.2673, 0.7656], ["O", 0.3192, 0.4644, 0.6921], ["O", 0.346, 0.3373, 0.6194], ["Ti", 0.773, 0.0923, 0.5197], ["O", 0.7641, 0.0376, 0.9471], ["O", 0.5151, 0.984, 0.5625], ["O", 0.5724, 0.3621, 0.8227], ["O", 0.9045, 0.0351, 0.5487], ["O", 0.1264, 0.2731, 0.8767], ["O", 0.9946, 0.0142, 0.908], ["Ta", 0.5424, 0.3101, 0.8843], ["O", 0.5348, 0.1156, 0.4614], ["O", 0.264, 0.0368, 0.5338], ["O", 0.2407, 0.5264, 0.9552], ["Ti", 0.0397, 0.7798, 0.4792], ["Ta", 0.4989, 0.1455, 0.5745], ["O", 0.9759, 0.6549, 0.8248], ["Ta", 0.3753, 0.7786, 0.7087], ["O", 0.2415, 0.5577, 0.6162], ["O", 0.426, 0.2359, 0.5345], ["O", 0.91, 0.1517, 0.8503], ["Ta", 0.0054, 0.1869, 0.9013], ["O", 0.3662, 0.0978, 0.6108], ["Ta", 0.8429, 0.7393, 0.6405], ["O", 0.2638, 0.0274, 0.948], ["O", 0.0958, 0.1876, 0.5795], ["Ta", 0.0862, 0.5347, 0.6311], ["O", 0.4983, 0.8509, 0.8194], ["O", 0.7717, 0.3289, 0.6646], ["Ti", 0.595, 0.5771, 0.9164], ["O", 0.333, 0.8413, 0.8822], ["Ta", 0.9642, 0.9004, 0.5725], ["O", 0.6847, 0.1114, 0.678], ["Ti", 0.9421, 0.9617, 0.7557], ["O", 0.9104, 0.8492, 0.4448], ["O", 0.0345, 0.3802, 0.624], ["Ti", 0.6322, 0.5988, 0.5842], ["O", 0.4562, 0.0624, 0.8943], ["O", 0.5067, 0.242, 0.9331], ["O", 0.7372, 0.5547, 0.9543], ["O", 0.7081, 0.9424, 0.514], ["O", 0.8747, 0.2868, 0.9077], ["Ta", 0.6106, 0.276, 0.668], ["O", 0.0015, 0.813, 0.7575], ["Ti", 0.5748, 0.7433, 0.7888], ["Ta", 0.3298, 0.1, 0.6719], ["O", 0.202, 0.2205, 0.7961], ["O", 0.0629, 0.0635, 0.7625], ["O", 0.6653, 0.4077, 0.9077], ["Ti", 0.038, 0.215, 0.6316], ["O", 0.0705, 0.9772, 0.4739], ["O", 0.5021, 0.6091, 0.8075], ["Ta", 0.1237, 0.6007, 0.9284], ["O", 0.8801, 0.9946, 0.7077], ["O", 0.7127, 0.004, 0.6022], ["O", 0.027, 0.6291, 0.4633], ["O", 0.4609, 0.1904, 0.6845], ["Ta", 0.2865, 0.4877, 0.7447], ["O", 0.6029, 0.1307, 0.9835], ["Ta", 0.3321, 0.8789, 0.8234], ["O", 0.3673, 0.9463, 0.6838], ["Ti", 0.2315, 0.0018, 0.4824], ["O", 0.5278, 0.7826, 0.7392], ["O", 0.6702, 0.6669, 0.8813], ["O", 0.2016, 0.7956, 0.477], ["O", 0.8434, 0.518, 0.8708], ["O", 0.0394, 0.2078, 0.9555], ["O", 0.5803, 0.7431, 0.5686], ["O", 0.3402, 0.6473, 0.7457], ["Ta", 0.707, 0.5162, 0.4846], ["O", 0.8212, 0.1639, 0.4763], ["Ta", 0.0648, 0.6992, 0.7212], ["O", 0.1719, 0.1205, 0.6464], ["O", 0.3667, 0.8545, 0.9789], ["O", 0.743, 0.9703, 0.8766], ["O", 0.9069, 0.1275, 0.633], ["Ta", 0.3865, 0.9405, 0.9234], ["O", 0.2431, 0.1426, 0.7218], ["O", 0.4187, 0.4068, 0.7693], ["O", 0.8592, 0.3781, 0.9807], ["O", 0.1651, 0.6138, 0.875], ["O", 0.399, 0.372, 0.9856], ["O", 0.2083, 0.7691, 0.8152], ["O", 0.0914, 0.5587, 0.6856], ["Ta", 0.6588, 0.8896, 0.565], ["O", 0.8823, 0.7827, 0.8867], ["O", 0.4452, 0.1582, 0.7731], ["O", 0.7614, 0.6634, 0.4691], ["Ti", 0.1322, 0.6319, 0.8195], ["O", 0.881, 0.8533, 0.9694], ["O", 0.5536, 0.5476, 0.4689], ["O", 0.6394, 0.1738, 0.5354], ["O", 0.7079, 0.5249, 0.5401], ["Ta", 0.77, 0.0843, 0.8353], ["Ta", 0.8411, 0.3323, 0.7175], ["O", 0.4111, 0.6897, 0.6671], ["O", 0.0039, 0.7904, 0.5319], ["O", 0.933, 0.8916, 0.6302], ["Ta", 0.0793, 0.2294, 0.7446], ["Ti", 0.2355, 0.3151, 0.8377], ["O", 0.9221, 0.7131, 0.6895], ["Ti", 0.5992, 0.0832, 0.9263], ["O", 0.3289, 0.9265, 0.7654], ["O", 0.5511, 0.9329, 0.9416], ["Ti", 0.5217, 0.2466, 0.4884], ["O", 0.4809, 0.4872, 0.8814], ["O", 0.8085, 0.8025, 0.5782], ["O", 0.831, 0.9804, 0.7965], ["Ti", 0.3043, 0.0881, 0.7739], ["Ta", 0.3891, 0.4762, 0.6368], ["O", 0.2575, 0.4754, 0.8188], ["O", 0.12, 0.941, 0.5871], ["O", 0.6533, 0.1819, 0.8767]]}, "structure_after_r2scan": {"lattice_angstrom": [[11.336, 0.0, 0.0], [0.0, 11.336, 0.0], [0.0, 0.0, 33.197]], "sites_fractional": [["Ga", 0.9868, 0.9807, 0.425], ["Ga", 0.2792, 0.2521, 0.426], ["Ga", 0.9701, 0.5067, 0.4287], ["Ga", 0.2746, 0.7839, 0.4273], ["Ga", 0.4788, 0.0018, 0.4231], ["Ga", 0.7704, 0.2726, 0.4387], ["Ga", 0.4801, 0.4653, 0.4254], ["Ga", 0.7802, 0.7553, 0.4256], ["As", 0.123, 0.3773, 0.3928], ["As", 0.3771, 0.1293, 0.3764], ["As", 0.1288, 0.8758, 0.3809], ["As", 0.3728, 0.6233, 0.3892], ["As", 0.631, 0.3668, 0.3843], ["As", 0.8754, 0.1321, 0.3886], ["As", 0.6275, 0.8751, 0.39], ["As", 0.8728, 0.6235, 0.3775], ["Ga", 0.0042, 0.2509, 0.3443], ["Ga", 0.2488, 0.0007, 0.3389], ["Ga", 0.0034, 0.7506, 0.3397], ["Ga", 0.244, 0.5006, 0.3446], ["Ga", 0.5067, 0.2541, 0.3391], ["Ga", 0.7501, 0.0029, 0.3442], ["Ga", 0.503, 0.7486, 0.3443], ["Ga", 0.7441, 0.4956, 0.34], ["As", 0.125, 0.125, 0.2988], ["As", 0.375, 0.375, 0.2988], ["As", 0.125, 0.625, 0.2988], ["As", 0.375, 0.875, 0.2988], ["As", 0.625, 0.125, 0.2988], ["As", 0.875, 0.375, 0.2988], ["As", 0.625, 0.625, 0.2988], ["As", 0.875, 0.875, 0.2988], ["Ga", 0.0, 0.0, 0.2561], ["Ga", 0.25, 0.25, 0.2561], ["Ga", 0.0, 0.5, 0.2561], ["Ga", 0.25, 0.75, 0.2561], ["Ga", 0.5, 0.0, 0.2561], ["Ga", 0.75, 0.25, 0.2561], ["Ga", 0.5, 0.5, 0.2561], ["Ga", 0.75, 0.75, 0.2561], ["As", 0.125, 0.375, 0.2134], ["As", 0.375, 0.125, 0.2134], ["As", 0.125, 0.875, 0.2134], ["As", 0.375, 0.625, 0.2134], ["As", 0.625, 0.375, 0.2134], ["As", 0.875, 0.125, 0.2134], ["As", 0.625, 0.875, 0.2134], ["As", 0.875, 0.625, 0.2134], ["Ga", 0.0, 0.25, 0.1707], ["Ga", 0.25, 0.0, 0.1707], ["Ga", 0.0, 0.75, 0.1707], ["Ga", 0.25, 0.5, 0.1707], ["Ga", 0.5, 0.25, 0.1707], ["Ga", 0.75, 0.0, 0.1707], ["Ga", 0.5, 0.75, 0.1707], ["Ga", 0.75, 0.5, 0.1707], ["As", 0.125, 0.125, 0.1281], ["As", 0.375, 0.375, 0.1281], ["As", 0.125, 0.625, 0.1281], ["As", 0.375, 0.875, 0.1281], ["As", 0.625, 0.125, 0.1281], ["As", 0.875, 0.375, 0.1281], ["As", 0.625, 0.625, 0.1281], ["As", 0.875, 0.875, 0.1281], ["Ga", 0.9974, 0.0032, 0.0854], ["Ga", 0.2481, 0.2462, 0.0845], ["Ga", 0.0052, 0.4987, 0.085], ["Ga", 0.2476, 0.7496, 0.0848], ["Ga", 0.5005, 0.997, 0.0842], ["Ga", 0.7483, 0.2529, 0.0868], ["Ga", 0.4995, 0.5016, 0.0865], ["Ga", 0.7485, 0.7527, 0.0844], ["As", 0.1269, 0.3727, 0.0403], ["As", 0.3727, 0.1201, 0.0415], ["As", 0.1193, 0.8787, 0.0417], ["As", 0.3731, 0.621, 0.0436], ["As", 0.6177, 0.3706, 0.0453], ["As", 0.8694, 0.1284, 0.0432], ["As", 0.6213, 0.8706, 0.0385], ["As", 0.8806, 0.6283, 0.0429], ["Ga", 0.9722, 0.2715, 0.0015], ["Ga", 0.266, 0.9761, 0.0], ["Ga", 0.9895, 0.7641, 0.9991], ["Ga", 0.2951, 0.4606, 0.0021], ["Ga", 0.4932, 0.2486, 0.9983], ["Ga", 0.7156, 0.0362, 0.0031], ["Ga", 0.4782, 0.7514, 0.9975], ["Ga", 0.7554, 0.4893, 0.0089], ["Ta", 0.8008, 0.6569, 0.8503], ["O", 0.1392, 0.3524, 0.7445], ["O", 0.9852, 0.2327, 0.6943], ["O", 0.3629, 0.2872, 0.8559], ["O", 0.8408, 0.424, 0.4542], ["O", 0.654, 0.1477, 0.7971], ["O", 0.5709, 0.209, 0.6137], ["O", 0.7212, 0.8299, 0.6621], ["O", 0.977, 0.4929, 0.9312], ["O", 0.4086, 0.3321, 0.4518], ["O", 0.2676, 0.0125, 0.8305], ["Ta", 0.8505, 0.9119, 0.9192], ["Ta", 0.8183, 0.4292, 0.9246], ["O", 0.1076, 0.5717, 0.7637], ["O", 0.6471, 0.2839, 0.7321], ["O", 0.4852, 0.5107, 0.5948], ["O", 0.9691, 0.6305, 0.6133], ["O", 0.0819, 0.721, 0.9554], ["Ti", 0.193, 0.0583, 0.5842], ["O", 0.7151, 0.6024, 0.6259], ["Ti", 0.4236, 0.4559, 0.8237], ["O", 0.521, 0.3995, 0.6659], ["O", 0.7147, 0.7, 0.8038], ["O", 0.1728, 0.7612, 0.7045], ["O", 0.5061, 0.66, 0.9519], ["O", 0.6483, 0.3324, 0.477], ["O", 0.8527, 0.457, 0.7271], ["Ti", 0.5464, 0.2457, 0.7759], ["O", 0.2374, 0.1352, 0.4608], ["O", 0.3557, 0.9191, 0.4472], ["Ta", 0.784, 0.9918, 0.6575], ["O", 0.9121, 0.2394, 0.7654], ["O", 0.3043, 0.4389, 0.6914], ["O", 0.3374, 0.3169, 0.6171], ["Ti", 0.7624, 0.0806, 0.5195], ["O", 0.7555, 0.0262, 0.9476], ["O", 0.504, 0.9702, 0.5604], ["O", 0.5538, 0.3437, 0.8225], ["O", 0.8929, 0.0201, 0.5491], ["O", 0.1051, 0.2666, 0.8758], ["O", 0.9815, 0.0044, 0.9073], ["Ta", 0.5284, 0.2993, 0.8847], ["O", 0.5304, 0.1098, 0.4611], ["O", 0.2561, 0.025, 0.5344], ["O", 0.2298, 0.5081, 0.9539], ["Ti", 0.0351, 0.7726, 0.4785], ["Ta", 0.4844, 0.13, 0.5736], ["O", 0.9567, 0.6361, 0.8262], ["Ta", 0.3559, 0.7572, 0.709], ["O", 0.2274, 0.5338, 0.6165], ["O", 0.4168, 0.224, 0.5337], ["O", 0.8915, 0.1453, 0.8503], ["Ta", 0.988, 0.1774, 0.9018], ["O", 0.3536, 0.0777, 0.6111], ["Ta", 0.8293, 0.7198, 0.64], ["O", 0.2627, 0.0231, 0.9455], ["O", 0.0822, 0.1693, 0.58], ["Ta", 0.0722, 0.5146, 0.6316], ["O", 0.4807, 0.8299, 0.8195], ["O", 0.7573, 0.3081, 0.6651], ["Ti", 0.5778, 0.5645, 0.918], ["O", 0.3178, 0.8212, 0.8834], ["Ta", 0.951, 0.8844, 0.5723], ["O", 0.6731, 0.0909, 0.6788], ["Ti", 0.9268, 0.941, 0.7575], ["O", 0.9087, 0.8423, 0.444], ["O", 0.0185, 0.3606, 0.6247], ["Ti", 0.6174, 0.5854, 0.583], ["O", 0.4597, 0.0256, 0.8884], ["O", 0.4808, 0.2106, 0.9279], ["O", 0.7241, 0.5471, 0.9554], ["O", 0.6976, 0.9297, 0.5134], ["O", 0.8545, 0.273, 0.91], ["Ta", 0.5967, 0.2546, 0.6682], ["O", 0.9801, 0.7904, 0.7585], ["Ti", 0.5567, 0.724, 0.7887], ["Ta", 0.3155, 0.0791, 0.6722], ["O", 0.1837, 0.2, 0.7967], ["O", 0.0529, 0.0383, 0.7632], ["O", 0.644, 0.3925, 0.9135], ["Ti", 0.0239, 0.1957, 0.6318], ["O", 0.0655, 0.9719, 0.4742], ["O", 0.4803, 0.5913, 0.8063], ["Ta", 0.1124, 0.5837, 0.9279], ["O", 0.8677, 0.9751, 0.709], ["O", 0.6995, 0.9834, 0.6033], ["O", 0.0242, 0.623, 0.4623], ["O", 0.447, 0.1683, 0.6852], ["Ta", 0.2681, 0.4644, 0.7439], ["O", 0.6067, 0.1412, 0.9803], ["Ta", 0.3148, 0.858, 0.8255], ["O", 0.3501, 0.9245, 0.6839], ["Ti", 0.2262, 0.9925, 0.4819], ["O", 0.5072, 0.7618, 0.739], ["O", 0.6501, 0.6536, 0.8818], ["O", 0.1968, 0.791, 0.4762], ["O", 0.8202, 0.5024, 0.8723], ["O", 0.0287, 0.2014, 0.9551], ["O", 0.5664, 0.7298, 0.5675], ["O", 0.3191, 0.624, 0.7448], ["Ta", 0.7021, 0.5082, 0.4843], ["O", 0.8093, 0.1522, 0.4761], ["Ta", 0.0457, 0.6771, 0.7221], ["O", 0.1588, 0.1057, 0.647], ["O", 0.3545, 0.8449, 0.9792], ["O", 0.7211, 0.9651, 0.8787], ["O", 0.8943, 0.1053, 0.6333], ["Ta", 0.378, 0.9252, 0.9232], ["O", 0.2279, 0.1213, 0.7221], ["O", 0.4011, 0.3859, 0.7688], ["O", 0.851, 0.3735, 0.9826], ["O", 0.152, 0.5929, 0.8741], ["O", 0.4141, 0.3768, 0.9813], ["O", 0.1903, 0.7505, 0.8153], ["O", 0.0792, 0.538, 0.6862], ["Ta", 0.6475, 0.8754, 0.5641], ["O", 0.8601, 0.7743, 0.8848], ["O", 0.4256, 0.1384, 0.774], ["O", 0.7569, 0.6552, 0.4685], ["Ti", 0.1124, 0.6134, 0.82], ["O", 0.8777, 0.8414, 0.9684], ["O", 0.5493, 0.5402, 0.4685], ["O", 0.6299, 0.1602, 0.5364], ["O", 0.699, 0.5148, 0.5401], ["Ta", 0.7536, 0.0734, 0.836], ["Ta", 0.8245, 0.31, 0.7185], ["O", 0.3911, 0.6687, 0.6674], ["O", 0.9948, 0.7792, 0.5313], ["O", 0.9199, 0.8705, 0.6305], ["Ta", 0.0633, 0.2047, 0.7448], ["Ti", 0.2169, 0.2997, 0.8372], ["O", 0.9048, 0.6889, 0.6894], ["Ti", 0.5908, 0.0689, 0.9241], ["O", 0.3127, 0.9062, 0.7666], ["O", 0.5381, 0.9309, 0.9472], ["Ti", 0.5151, 0.2399, 0.4882], ["O", 0.468, 0.4748, 0.8803], ["O", 0.7972, 0.7856, 0.5774], ["O", 0.8176, 0.9654, 0.7985], ["Ti", 0.2853, 0.065, 0.7749], ["Ta", 0.3769, 0.4549, 0.6361], ["O", 0.2408, 0.4577, 0.8173], ["O", 0.107, 0.9249, 0.5881], ["O", 0.6426, 0.1773, 0.8753]]}, "definitions": "The barrier for holes is the channel's valence edge less the insulator's, and that for electrons is the insulator's conduction edge less the channel's. By our own rule, the glass's valence edge passes over one filled level for every 20 anions, which in oxides usually puts it 0.2 to 0.7 eV under the highest, and with nitrogen can put it further. Its conduction edge passes over up to as many empty levels that are spread over fewer than ten atoms.", "run_times": ["r²SCAN and HSE06 on the channel's crystal in our DFT code (8 atoms): 46 s on 16 vCPUs (Intel Xeon).", "melt, quench and vibrations of the glass with PET-MAD, 6 runs (99 atoms): 1,526 to 2,087 s each on 4 vCPUs (AMD EPYC).", "r²SCAN relaxation of the glass in our DFT code, 6 runs (99 atoms): 142 to 1,364 s each on 16 vCPUs (AMD EPYC, Intel Xeon).", "levels of the glass in our DFT code, once with HSE06 and twice with dielectric-dependent PBE0, 6 runs (99 atoms): 264 to 452 s each on 16 vCPUs (AMD EPYC, Intel Xeon).", "melt and quench of the insulator on the channel with PET-MAD, 10 runs (232 atoms): 645 to 1,286 s each on 16 vCPUs (AMD EPYC, Intel Xeon).", "r²SCAN relaxation of the stack in our DFT code, 10 runs (232 atoms): 216 to 870 s each on 16 vCPUs (AMD EPYC, Intel Xeon)."]}